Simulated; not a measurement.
{"formula": "SrBi2Ta2O9", "space_group": "Aea2", "property": "surface energy and band edges", "of": {"face": "(1 2 0)", "terminations": ["O, with O (out of TaO) at 0.32 Å, Ta at 1.13 Å, O (out of BiO) at 1.42 Å and SrO at 1.98 Å beneath it as cut", "O, with Bi (out of BiO) at 0.10 Å, O at 0.55 Å, 2 O at 0.83 Å, Ta (out of TaO) at 1.26 Å and BiO at 1.63 Å beneath it as cut"]}, "method": {"name": "r²SCAN on a slab", "program": "dft"}, "notes": ["The cut isn't flat, but goes round some atoms.", "The slab's two sides differ, so its energy and stress are their means, and any pair of numbers is in the order of the terminations.", "The slab is bare and stoichiometric. A learned potential (PET-OMat) chose its cut.", "The values leave out spin–orbit coupling."], "caution": "Some of these results are doubtful; see the notes after them.", "structure": {"cell": {"a": 5.554, "b": 25.159, "c": 5.585}, "sites": [["Sr", "4a", 0, 0, 0], ["Bi", "8b", 0.0064, 0.2003, 0.1081], ["Ta", "8b", 0.0004, 0.0833, 0.5016], ["O", "4a", 0, 0, 0.4866], ["O", "8b", 0.0113, 0.158, 0.477], ["O", "8b", 0.2385, 0.424, 0.7305], ["O", "8b", 0.2406, 0.0744, 0.7507], ["O", "8b", 0.2455, 0.2501, 0.8035]], "relaxed_in": "r²SCAN", "starting_structure": "a calculated one from the Alexandria database", "slab": {"atoms": 112, "thickness_A": 20.3, "surface_cell": {"a": 5.59, "b": 14.03, "gamma": 78.5}}}, "values": {"mean_surface_energy_J_per_m2": null, "ionisation_energy_eV": null, "electron_affinity_eV": null}, "ground_state": {"method": "r²SCAN", "program": "dft", "energy_above_hull_meV_per_atom": 5, "magnetic_order": "none"}, "notes_on_the_results": {"notes": ["As cut, the slab has an electric field inside, from a polar cut or from charge that passes between its sides, and it wasn't relaxed. Another termination of this face needn't have one. Such a field tilts a slab's levels, and makes its energy depend on its thickness. So its figures are unreliable, and none is given as a value.", "The cut breaks 7.8 Sr–O (2.66 to 2.78 Å), 6.5 Bi–O (2.17 to 2.56 Å) and 5.2 Ta–O (2.02 Å) bonds per nm², besides 1.3 Bi–O (2.97 Å) contacts, for the two new faces together.", "The remaining notes are on the crystal's structure and ground state.", "The crystal lies 5 meV per atom above another structure of this formula, a measured one (COD 1525918) in space group Cmc2_1.", "Without spin–orbit coupling, a wide gap in r²SCAN of an oxide of Bi is typically within about 10% of the measured edge of absorption."], "on_the_method": {"known_error": "None applies, since it gives no value."}}, "run_times": {"this_property": ["The learned potential PET-OMat, first guess at the structure, which DFT may not use (28 atoms): 11 s on 4 vCPUs (AMD EPYC).", "The learned potential PET-OMat, screening and relaxations of candidate slabs, 5 runs: from 3.0 min (at most 128 atoms, 1 face) to 15 min (at most 128 atoms, 13 faces) on 16 vCPUs (AMD EPYC), summing to 34 min.", "r²SCAN single point, 15 runs: from 14 s (28 atoms, 16 k-points, cell with vacuum) to 17 min (140 atoms, 35 k-points, cell with vacuum) on 16 vCPUs, summing to 48 min.", "r²SCAN single point, 9 runs: from 13 s (28 atoms, 9 k-points, cell with vacuum) to 90 s (28 atoms, 40 k-points) on 4 vCPUs, summing to 3.9 min.", "r²SCAN relaxation in a fixed cell, 8 runs (cell with vacuum): from 19 s (28 atoms, 9 k-points, 6 steps) to 95 s (84 atoms, 6 k-points, 8 steps) on 16 vCPUs, summing to 6.6 min.", "r²SCAN single point with band energies, 4 runs (cell with vacuum): from 1.8 min (56 atoms, 16 k-points, bands at 28 k-points) to 3.6 min (84 atoms, 8 k-points, bands at 22 k-points) on 16 vCPUs (Intel Xeon), summing to 11 min.", "r²SCAN single point with band energies, 2 runs (28 atoms, bands at 1 k-point): 11 s (20 k-points) and 13 s (32 k-points) on 4 vCPUs (AMD EPYC).", "HSE06 single point with band energies (28 atoms, 32 k-points, bands at 1 k-point): 59 s on 16 vCPUs (Intel Xeon).", "HSE06 single point, 4 runs (cell with vacuum): from 39 s (28 atoms, 9 k-points) to 2.2 min (56 atoms, 3 k-points) on 16 vCPUs, summing to 4.5 min.", "Together these used 28 vCPU-hours.", "These runs were for 6 cuts of its faces together."]}}